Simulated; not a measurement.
{"formula": "YIr2Al5", "space_group": "Immm", "property": "optical response and colour of a metal", "method": {"name": "r²SCAN", "program": "dft", "known_error": "In our tests on 21 metals, its reflectance near 633 nm missed the measured one by 4 percentage points in the median, but by 19 to 28 in copper, TiN and AuAl₂, and in an earlier test by 38 in VN."}, "notes": ["The spectrum is that of independent particles, without local fields or spin–orbit coupling. The free electrons' damping isn't calculated, but taken as 0.1 eV. The transitions between bands are smeared by 0.1 eV, and their lifetimes, which would smooth peaks and dips, are left out.", "A reflectance is a flat surface's at normal incidence, and the colour is that of its mirror reflection in daylight. They and ε are means over polarisations. The film is free-standing and has that mean ε, and the sunlight is AM1.5G. The sphere is far smaller than the wavelength, and a value for a range is a mean over photon energy.", "The lowest plasmon is taken as the first energy at which ε₁ rises through zero with an ε₂ under 2, or under 5 if that zero is sharp. The strongest peak of energy loss can lie far higher. Over 8 eV ε₁ often grazes zero, so the plasmon can be many eV wide, and another zero could have counted. Its energy hasn't been tested against measurement."], "values": {"unscreened_plasma_energy_of_free_electrons_eV": 4.89, "least_unscreened_plasma_energy_over_polarisations_eV": 4.47, "polarisation_of_plasmon_and_onset": "along a", "lowest_plasmon_eV": 17.34, "interband_onset_eV": null, "reflectance_percent": {"450 nm": 57, "550 nm": 58, "633 nm": 58, "650 nm": 58}, "permittivity_at_633_nm": {"ε1": -4.7, "ε2": 21}, "interband_ε2": {"0.5 eV": 46, "0.75 eV": 34, "1 eV": 33, "1.25 eV": 37, "1.5 eV": 25, "2 eV": 20, "3 eV": 9.8, "5 eV": 8.4}, "plasmonic_quality_−ε1/ε2_at_633_nm": 0.22, "colour_CIELAB": {"L*": 81, "a*": 1, "b*": 2, "C*": 2}, "sunlight_absorbed_by_an_opaque_piece_percent": 38, "daylight_through_a_10_nm_film_percent": 24, "width_of_hyperbolic_range_eV": 0.0, "absorption_of_a_small_sphere_in_water_um2_per_um3": {"400 to 700 nm": 18, "700 to 1350 nm": 5.1}, "mean_interband_ε2_from_800_to_2500_nm": 34}, "structure": {"cell": {"a": 3.943, "b": 7.383, "c": 9.705}, "sites": [["Y", "2a", 0, 0, 0], ["Ir", "4j", 0.5, 0, 0.2522], ["Al", "2d", 0.5, 0, 0.5], ["Al", "8l", 0, 0.1884, 0.3435]], "relaxed_in": "r²SCAN", "starting_structure": "a guess, made by putting other elements into a known structure and scaling its cell"}, "ground_state": {"method": "r²SCAN", "program": "dft", "energy_above_hull_meV_per_atom": 140, "magnetic_order": "none"}, "notes_on_the_results": {"notes": ["The free electrons' plasma energy is 4.89 eV (5.3 along a, 4.5 along b and 4.8 along c). The plasmon is given for light polarised along a, where the crystal conducts best. That polarisation's ε₁ first rises through zero at 3.83 eV, but with an ε₂ of 7.8 that is too damped to count as a plasmon. The lowest zero that is sharp, or has little loss, is the plasmon at 17.34 eV.", "For light polarised along a, the ε₂ of the transitions between bands is already over 1 at 0.3 eV, the lowest energy that is looked at, so no onset is given. A clear window, in which it stays under 1 just above the plasmon, is looked for only where the plasmon lies under 5 eV.", "At 633 nm, by axis, ε is −3.5 + 20i along a, −8.9 + 26i along b and −1.6 + 16i along c. Depending on the polarisation, it reflects 57% along a, 65% along b and 52% along c, a contrast of 13 points.", "The absorption of a small sphere of it in water has no strong, clear peak between 0.5 and 5 eV, but rises to 59 μm² per μm³ by 5 eV. The sphere's plasmon needs ε₁ near −3.5 and a small ε₂.", "From 3.57 eV to 5.25 eV, ε₁ is negative for one polarisation and positive for another, and that is the widest of several such stretches. But to count as hyperbolic it has to be larger in size than ε₂ in both, and no such range is 0.05 eV wide. Within that stretch it comes nearest at 4.69 eV, where ε is −0.48 + 8.3i along a, −1.7 + 8.0i along b and 2.0 + 10i along c."]}, "run_times": {"this_property": ["r²SCAN single point with independent-particle optics (8 atoms, 540 k-points, 270-point k-mesh for the optics, 89 bands, k·p interpolation between the k-points): 65 s on 4 vCPUs (AMD EPYC)."]}}